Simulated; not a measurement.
{"formula": "GaPSe2S2", "space_group": "P222", "property": "infrared spectrum", "method": {"name": "r²SCAN+rVV10, from the harmonic vibrations at Γ and the Born charges, with the response to a field in r²SCAN", "program": "dft", "known_error": "In our tests of r²SCAN on 200 measured infrared and Raman lines of 41 crystals, half of the frequencies were within 1.6% and nine in ten within 7%, soft ones worst, but no intensity was compared with a measurement."}, "notes": ["By symmetry, the optical modes are 6A, seen in Raman spectra alone; and 9B1 + 9B2 + 9B3, seen in both Raman and infrared spectra.", "Only a few kinds of bond are examined in naming a mode's motion, so it may also stretch others.", "The lines are at their harmonic, transverse frequencies. Stability away from Γ wasn't calculated. Intensities are areas, averaged over directions and for a mole of the formula as it's written. A relative one has the largest as 100, and is null where symmetry forbids the line. Brackets give the direction of the field that is absorbed. Only the main shares of the kinetic energy are given.", "The remaining notes are on the crystal's structure and ground state.", "The gap in r²SCAN+rVV10 is typically 20 to 30% too narrow, by our tests."], "caution": "Some of these results are doubtful; see the notes after them.", "structure": {"cell": {"a": 5.777, "b": 6.03, "c": 9.221}, "sites": [["Ga", "1a", 0, 0, 0], ["Ga", "1f", 0.5, 0, 0.5], ["P", "1b", 0.5, 0, 0], ["P", "1h", 0.5, 0.5, 0.5], ["Se", "4u", 0.2748, 0.2729, 0.3729], ["S", "4u", 0.2764, 0.1969, 0.8806]], "relaxed_in": "r²SCAN+rVV10", "starting_structure": "a calculated one, made by putting other elements into a structure from the Materials Project or the Crystallography Open Database and relaxing it with the learned potential PET-OMat"}, "values": {"infrared_active_lines": 27, "strongest_line_cm-1": 264, "its_intensity_km_per_mol": 289, "total_intensity_km_per_mol": 1491, "highest_polar_longitudinal_frequency_cm-1": 562, "lines": [{"frequency_cm-1": 31, "symmetry": "B3 (∥ a)", "relative_intensity": 0, "raman_active": true, "kinetic_energy": "S 60%, Ga 19%, Se 15%"}, {"frequency_cm-1": 40, "symmetry": "B2 (∥ b)", "relative_intensity": 0, "raman_active": true, "kinetic_energy": "Ga 34%, S 29%, Se 28%"}, {"frequency_cm-1": 48, "symmetry": "B1 (∥ c)", "relative_intensity": 0, "raman_active": true, "kinetic_energy": "Ga 33%, S 33%, Se 24%"}, {"frequency_cm-1": 61, "symmetry": "B2 (∥ b)", "relative_intensity": 0, "raman_active": true, "kinetic_energy": "Se 94%"}, {"frequency_cm-1": 66, "symmetry": "B3 (∥ a)", "relative_intensity": 0, "raman_active": true, "kinetic_energy": "Se 50%, S 25%, Ga 24%"}, {"frequency_cm-1": 76, "symmetry": "B1 (∥ c)", "relative_intensity": 0, "raman_active": true, "kinetic_energy": "Se 66%, Ga 23%"}, {"frequency_cm-1": 85, "symmetry": "B3 (∥ a)", "relative_intensity": 0, "raman_active": true, "kinetic_energy": "S 44%, Se 35%"}, {"frequency_cm-1": 91, "symmetry": "A", "relative_intensity": null, "raman_active": true, "kinetic_energy": "Se 100%"}, {"frequency_cm-1": 106, "symmetry": "B1 (∥ c)", "relative_intensity": 2, "raman_active": true, "kinetic_energy": "S 40%, Ga 40%"}, {"frequency_cm-1": 113, "symmetry": "B2 (∥ b)", "relative_intensity": 2, "raman_active": true, "kinetic_energy": "S 50%, Ga 35%"}, {"frequency_cm-1": 115, "symmetry": "B3 (∥ a)", "relative_intensity": 0, "raman_active": true, "kinetic_energy": "Se 82%"}, {"frequency_cm-1": 127, "symmetry": "B1 (∥ c)", "relative_intensity": 0, "raman_active": true, "kinetic_energy": "Se 74%"}, {"frequency_cm-1": 135, "symmetry": "A", "relative_intensity": null, "raman_active": true, "kinetic_energy": "S 100%"}, {"frequency_cm-1": 192, "symmetry": "B2 (∥ b)", "relative_intensity": 5, "raman_active": true, "kinetic_energy": "Se 76%, Ga 20%"}, {"frequency_cm-1": 194, "symmetry": "A", "relative_intensity": null, "raman_active": true, "kinetic_energy": "Se 100%"}, {"frequency_cm-1": 197, "symmetry": "B2 (∥ b)", "relative_intensity": 0, "raman_active": true, "kinetic_energy": "S 77%, P 19%"}, {"frequency_cm-1": 205, "symmetry": "B1 (∥ c)", "relative_intensity": 0, "raman_active": true, "kinetic_energy": "S 75%, P 21%"}, {"frequency_cm-1": 221, "symmetry": "B1 (∥ c)", "relative_intensity": 4, "raman_active": true, "kinetic_energy": "Se 53%, Ga 44%"}, {"frequency_cm-1": 231, "symmetry": "B3 (∥ a)", "relative_intensity": 1, "raman_active": true, "kinetic_energy": "Se 49%, Ga 48%"}, {"frequency_cm-1": 239, "symmetry": "A", "relative_intensity": null, "raman_active": true, "kinetic_energy": "Se 100%"}, {"frequency_cm-1": 264, "symmetry": "B2 (∥ b)", "relative_intensity": 100, "raman_active": true, "kinetic_energy": "Ga 56%, Se 37%"}, {"frequency_cm-1": 287, "symmetry": "B3 (∥ a)", "relative_intensity": 53, "raman_active": true, "kinetic_energy": "Ga 50%, S 44%"}, {"frequency_cm-1": 326, "symmetry": "B1 (∥ c)", "relative_intensity": 2, "raman_active": true, "kinetic_energy": "S 81%, Ga 17%"}, {"frequency_cm-1": 334, "symmetry": "B2 (∥ b)", "relative_intensity": 1, "raman_active": true, "kinetic_energy": "S 79%, Ga 20%"}, {"frequency_cm-1": 342, "symmetry": "A", "relative_intensity": null, "raman_active": true, "kinetic_energy": "S 100%"}, {"frequency_cm-1": 379, "symmetry": "B3 (∥ a)", "relative_intensity": 91, "raman_active": true, "kinetic_energy": "S 68%, P 20%"}, {"frequency_cm-1": 416, "symmetry": "B1 (∥ c)", "relative_intensity": 13, "raman_active": true, "kinetic_energy": "P 77%, Se 21%"}, {"frequency_cm-1": 417, "symmetry": "A", "relative_intensity": null, "raman_active": true, "kinetic_energy": "S 100%"}, {"frequency_cm-1": 433, "symmetry": "B3 (∥ a)", "relative_intensity": 14, "raman_active": true, "kinetic_energy": "P 76%, Se 20%"}, {"frequency_cm-1": 451, "symmetry": "B2 (∥ b)", "relative_intensity": 93, "raman_active": true, "kinetic_energy": "P 82%"}, {"frequency_cm-1": 533, "symmetry": "B1 (∥ c)", "relative_intensity": 38, "raman_active": true, "kinetic_energy": "P 56%, S 41%", "motion": "stretches P–S"}, {"frequency_cm-1": 543, "symmetry": "B2 (∥ b)", "relative_intensity": 12, "raman_active": true, "kinetic_energy": "P 57%, S 40%", "motion": "stretches P–S"}, {"frequency_cm-1": 545, "symmetry": "B3 (∥ a)", "relative_intensity": 82, "raman_active": true, "kinetic_energy": "P 61%, S 34%", "motion": "stretches P–S"}]}, "ground_state": {"method": "r²SCAN+rVV10", "program": "dft", "energy_above_hull_meV_per_atom": 54, "magnetic_order": "none"}, "notes_on_the_results": {"notes": ["The second strongest line, at 451 cm⁻¹, is 93% as strong as the strongest, so a small error could make them change places.", "The Born charges, as means over directions and each element's atoms, are 2.21 for Ga, 2.37 for P, −1.11 for Se and −1.18 for S. A line's dipole needn't follow from the mean Born charges, since their principal values run from 1.01 to 4.26 for Ga, from 1.08 to 4.67 for P, from −2.07 to −0.26 for Se and from −2.11 to −0.50 for S.", "The stiffness against its softest strain is too small, or too uncertain, to tell whether the structure is mechanically stable."]}, "run_times": {"this_property": ["r²SCAN+rVV10 finite-difference Γ-point phonons with their ground state (12 atoms, 75 k-points): 6.1 min on 4 vCPUs (Intel Xeon 6975P-C).", "r²SCAN DFPT permittivity and Born charges with their ground state (12 atoms, 75 k-points, further k-points of its own for the field's response): 62 s on 4 vCPUs (Intel Xeon 6975P-C).", "Together these used 29 vCPU-minutes."]}}